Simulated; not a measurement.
{"formula": "Y2ScAl6", "space_group": "P6/mmm", "property": "electric field gradients and quadrupole couplings", "method": {"name": "r²SCAN", "program": "dft", "known_error": "In our tests on 74 crystals, 83 quadrupole couplings of various elements lay typically 10% from the measured ones, and within 25% four times in five, though small ones can be far off."}, "notes": ["The gradients are for atoms at rest. Vzz is the tensor's principal value of largest size. A coupling is the size of eQVzz/h, for the isotope's tabulated quadrupole moment Q (Stone, IAEA, INDC(NDS)-0833, 2021)."], "caution": "Some of these results are doubtful; see the notes after them.", "structure": {"cell": {"a": 7.81, "c": 3.426}, "sites": [["Y", "2c", "1/3", "2/3", 0], ["Sc", "1a", 0, 0, 0], ["Al", "6k", 0.3299, 0, 0.5]], "relaxed_in": "r²SCAN", "starting_structure": "a calculated one from the Alexandria database"}, "values": {"sites": {"Y": {"Vzz_1e21_V_per_m2": -5.55, "asymmetry": 0.0}, "Sc": {"Vzz_1e21_V_per_m2": -2.25, "asymmetry": 0.0, "isotope": "45Sc", "quadrupole_coupling_size_MHz": 12.0, "highest_NQR_line_MHz": 2.56}, "Al": {"Vzz_1e21_V_per_m2": 1.99, "asymmetry": 0.46, "Vzz_axis": "along c", "isotope": "27Al", "quadrupole_coupling_size_MHz": 7.06, "highest_NQR_line_MHz": 2.04}}}, "ground_state": {"method": "r²SCAN", "program": "dft", "energy_above_hull_meV_per_atom": 58, "magnetic_order": "none"}, "notes_on_the_results": {"notes": ["By Löwdin's projections, Al's p orbital along the axis of Vzz holds 0.76 electrons, and the two across it 0.79 each on average. These counts move charge from anions to cations, so they compare only between sites with like neighbours, and to about 0.03 electron. In our tests an imbalance of under 0.2 electron followed the gradient poorly.", "At Y and Sc, a coarser mesh of k-points may change the gradient by up to a quarter, or by 0.04 × 10²¹ V/m² where it is small."]}, "run_times": {"this_property": ["r²SCAN single point with electric field gradients (9 atoms, 2,904 k-points): 8 s on 16 vCPUs (AMD EPYC).", "r²SCAN single point with electric field gradients (9 atoms, 1,216 k-points): 11 s on 4 vCPUs (AMD EPYC).", "r²SCAN single point (9 atoms, 735 k-points): 12 s on 4 vCPUs (AMD EPYC).", "Together these used 3.7 vCPU-minutes."]}}